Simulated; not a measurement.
{"formula": "Mg3MnI8", "space_group": "R-3m", "property": "electric field gradients and quadrupole couplings", "method": {"name": "r²SCAN+U+rVV10 (U = 1.7 eV on Mn)", "program": "dft", "known_error": "In our tests on 74 crystals, none a known magnet or with a U, 83 quadrupole couplings lay typically 10% from the measured ones, but small ones can be far off, and in four salts with nearly degenerate d orbitals Fe's Mössbauer splittings were mostly 1.6 to 3 times too large."}, "notes": ["The gradients are for atoms at rest. Vzz is the tensor's principal value of largest size. A coupling is the size of eQVzz/h, for the isotope's tabulated quadrupole moment Q (Stone, IAEA, INDC(NDS)-0833, 2021). A site's number counts its element's sites in the structure's order.", "Spin–orbit coupling is left out, which can move the gradients at and beside I. In our tests it moved some heavy elements' by next to nothing, and Bi's in Bi₂Se₃ by over half.", "The gradients are those of the magnetic state, whose order, uneven filling of the orbitals or slight distortion can give a site a gradient or an asymmetry that the structure's symmetry forbids. Where it makes a site's atoms differ, the largest is given. An NQR line leaves out the hyperfine field of that order, which would split it.", "The remaining notes are on the crystal's structure and ground state.", "In our tests on five chlorides and bromides, the gap in r²SCAN with a U was up to 1.5 eV too narrow.", "r²SCAN+U+rVV10 can choose the wrong magnetic order, or give one to a crystal that really has none."], "structure": {"cell": {"a": 8.302, "c": 20.682}, "sites": [["Mg", "9d", 0.5, 0, 0.5], ["Mn", "3b", 0, 0, 0.5], ["I", "6c", 0, 0, 0.2474], ["I", "18h", 0.1666, 0.8334, 0.5807]], "relaxed_in": "r²SCAN+U+rVV10 (U = 1.7 eV on Mn)", "starting_structure": "a calculated one from the Alexandria database"}, "values": {"sites": {"Mg": {"Vzz_1e21_V_per_m2": -0.008, "asymmetry": 0.67, "isotope": "25Mg", "quadrupole_coupling_size_MHz": 0.039, "highest_NQR_line_MHz": 0.011}, "Mn": {"Vzz_1e21_V_per_m2": -0.027, "asymmetry": 0.34, "isotope": "55Mn", "quadrupole_coupling_size_MHz": 0.216, "highest_NQR_line_MHz": 0.063}, "I1": {"Vzz_1e21_V_per_m2": -4.4, "asymmetry": 0.0, "Vzz_axis": "along c", "isotope": "127I", "quadrupole_coupling_size_MHz": 73.2, "highest_NQR_line_MHz": 22.0}, "I2": {"Vzz_1e21_V_per_m2": -4.79, "asymmetry": 0.57, "Vzz_axis": "at 50° to its shortest bond (to Mg)", "isotope": "127I", "quadrupole_coupling_size_MHz": 79.7, "highest_NQR_line_MHz": 22.7}}}, "ground_state": {"method": "r²SCAN+U+rVV10", "program": "dft", "energy_above_hull_meV_per_atom": 1, "magnetic_order": "antiferromagnetic"}, "notes_on_the_results": {"notes": ["By Löwdin's projections, I1's p orbital along the axis of Vzz holds 1.90 electrons, and the two across it 1.87 each on average; I2's p orbital along the axis of Vzz holds 1.89 electrons, and the two across it 1.85 each on average. These counts move charge from anions to cations, so they compare only between sites with like neighbours, and to about 0.03 electron. In our tests an imbalance of under 0.2 electron followed the gradient poorly.", "The remaining notes are on the crystal's structure and ground state.", "The crystal's relaxation began in space group C2/m with 12 atoms in the primitive cell, and ended within 0.03 Å of the higher symmetry of space group R-3m.", "The spins lie 8.3 Å or more apart and hardly couple, so they would be paramagnetic at all but the lowest temperatures."]}, "run_times": {"this_property": ["r²SCAN+U+rVV10 single point with electric field gradients (24 atoms, 60 k-points, spin-polarised): 91 s on 16 vCPUs (Intel Xeon).", "r²SCAN+U+rVV10 single point (24 atoms, 60 k-points, spin-polarised): 1.9 min on 16 vCPUs (Intel Xeon).", "Together these used 55 vCPU-minutes."]}}